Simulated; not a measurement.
{"formula": "LaCu10In", "space_group": "Pmmm", "property": "orbital make-up of the electronic states", "method": {"name": "r²SCAN, with Löwdin's projections of the states", "program": "our DFT code", "known_error": "In our tests on 61 crystals, our DFT code and VASP agreed within 0.05 eV on a centre and 1 point on a share nine times in ten, but another choice of orbitals often changes a share by 10 to 60% of itself, and typically moves a centre by 0.1 eV, or by 0.3 for an early metal's d and 0.7 for a metal's p."}, "notes": ["Our DFT code projects the states on free atoms' orbitals, made orthogonal by Löwdin's method, and our own script averages over energy, so counts and shares are approximate.", "A shell's centre is the mean energy of the middle 80% of its filled states, over all its element's atoms, and its marks are the means around their 10% and 90% points. Its count includes its share of the bonds, so a formally empty shell has one too.", "Energies are from the Fermi level, and states are counted down to −12 eV, or −17 for La 5d, In 5s and In 5p. A shell may have gaps between its marks, so its centre is a mean and needn't be a level. Weight in a distant band can pull a mark far out, and the centre too.", "Densities of states are of both spins, and are converged to about 5%, except beside narrow peaks and in dips. Those at the Fermi level are averaged over about 0.1 eV, so beside a steep edge they take in its tail.", "The rest of the states lies in shells that aren't named, such as most elements' outer s, or in no orbital, as between the atoms. Most metals' empty p shells aren't projected on, so their neighbours' counts and shares take in part of that weight.", "The d shell of La is wide enough to take in part of the neighbours' states, so its weight in the filled states and at the Fermi level can be too high.", "The f shell of La is empty in the free atom, so its count is mixed in from other states, and its weight in the filled states and at the Fermi level depends much on the projection.", "These states are calculated without spin–orbit coupling, which would split In 5p."], "values": {"filled_shells": {"La 5d": {"electrons_per_atom": 2.5, "centre_eV": -3.01, "lower_mark_eV": -5.7, "upper_mark_eV": -0.3}, "La 4f": {"electrons_per_atom": 0.2, "centre_eV": -2.35, "lower_mark_eV": -4.4, "upper_mark_eV": -0.3}, "Cu 3d": {"electrons_per_atom": 9.8, "centre_eV": -3.21, "lower_mark_eV": -4.5, "upper_mark_eV": -2.1}, "In 5s": {"electrons_per_atom": 1.4, "centre_eV": -5.64, "lower_mark_eV": -8.6, "upper_mark_eV": -1.3}, "In 5p": {"electrons_per_atom": 2.6, "centre_eV": -3.47, "lower_mark_eV": -7.0, "upper_mark_eV": -0.3}}, "states_at_the_fermi_level_per_eV_per_atom": 0.39, "mean_states_per_eV_per_atom_in_ranges_from_the_fermi_level": {"−1.5 to 0 eV": 0.34, "−0.3 to 0 eV": 0.37, "0 to 0.3 eV": 0.41, "0 to 1.5 eV": 0.42}, "shares_at_the_fermi_level_percent": {"Cu 3d": 22, "La 5d": 20, "In 5p": 16, "In 5s": 3, "La 4f": 2, "the rest": 38}, "states_at_the_fermi_level_per_eV_per_atom_of_its_element": {"La 5d": 0.95, "La 4f": 0.089, "Cu 3d": 0.1, "In 5s": 0.12, "In 5p": 0.74}}, "structure": {"cell": {"a": 4.1, "b": 4.957, "c": 8.643}, "sites": [["La", "1a", 0, 0, 0], ["Cu", "1d", 0.5, 0, 0.5], ["Cu", "1f", 0.5, 0.5, 0], ["Cu", "2q", 0, 0, 0.3473], ["Cu", "2r", 0, 0.5, 0.1891], ["Cu", "4v", 0.5, 0.25, 0.2544], ["In", "1g", 0, 0.5, 0.5]], "relaxed_in": "r²SCAN", "starting_structure": "a calculated one from the Alexandria database"}, "ground_state": {"method": "r²SCAN", "program": "our DFT code", "energy_above_hull_meV_per_atom": 84, "magnetic_order": "none"}, "repeats": [{"of": "the analysis of the shells", "report": ["Our own script projected VASP's r²SCAN states of our DFT code's structure on free atoms' orbitals, made orthogonal by Löwdin's method, so counts and shares are approximate.", "Filled states per atom, of the shells that this analysis covers, with their centre, and in brackets their mean energies around the 10% and the 90% mark: La 5d, 2.5 electrons at −3.01 eV (−5.64 to −0.34); La 4f, 0.2 electrons at −2.41 eV (−4.43 to −0.28); Cu 3d, 9.8 electrons at −3.21 eV (−4.47 to −2.11); In 5s, 1.4 electrons at −5.60 eV (−8.59 to −1.28); In 5p, 2.6 electrons at −3.47 eV (−6.96 to −0.34).", "Energies are from the Fermi level, and states are counted down to −12 eV, or −17 for La 5d, In 5s and In 5p. A shell may have gaps between its marks, and a little weight in a distant band can pull either one far out. The d shell of La is wide enough to take in part of its neighbours' states, so its count can be too high. The f shell of La is empty in the free atom, so what is counted in it is mixed in from other states, and depends much on the projection."]}, {"of": "the analysis of the Fermi level", "report": ["Our own script projected VASP's r²SCAN states of our DFT code's structure on free atoms' orbitals, made orthogonal by Löwdin's method, so counts and shares are approximate.", "States at the Fermi level, per eV and per atom of each element: La 5d 0.997, La 4f 0.093, Cu 3d 0.103, In 5s 0.125 and In 5p 0.773. So the states there are 21% La 5d, 2% La 4f, 21% Cu 3d, 3% In 5s, 16% In 5p and 37% in other orbitals. The d shell of La is wide enough to take in part of its neighbours' states, so its share can be too high.", "All the states, of both spins, per eV and atom: 0.403 at the Fermi level. Below it they average 0.370 over 0.3 eV and 0.337 over 1.5 eV, and above it 0.414 and 0.422.", "Within 1.5 eV of the Fermi level, and averaged over about 0.1 eV, that density is highest (0.49) at +0.55 eV. It is lowest (0.28) at −1.25 eV."]}], "notes_on_the_results": {"notes": ["Within 1.5 eV of the Fermi level the density of states, per eV and atom and averaged over about 0.1 eV, is highest (0.49) at +0.55 eV. Within 1.5 eV of the Fermi level it is lowest (0.28) at −1.25 eV."]}, "run_times": {"this_property": ["Our DFT code, r²SCAN single point with density of states (12 atoms, 252 k-points, 1,664-point k-mesh for the density of states): 60 s on 16 vCPUs (Intel Xeon)."]}}